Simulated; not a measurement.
{"formula": "W2MoTe2Se2S2", "space_group": "P3m1", "property": "orbital make-up of the electronic states", "method": {"name": "r²SCAN+rVV10, with Löwdin's projections of the states", "program": "our DFT code", "known_error": "In our tests on 61 crystals, our DFT code and VASP agreed within 0.05 eV on a centre and 1 point on a share nine times in ten, but another choice of orbitals often changes a share by 10 to 60% of itself, and typically moves a centre by 0.1 eV, or by 0.3 for an early metal's d and 0.7 for a metal's p."}, "notes": ["Our DFT code projects the states on free atoms' orbitals, made orthogonal by Löwdin's method, and our own script averages over energy, so counts and shares are approximate.", "A shell's centre is the mean energy of the middle 80% of its filled states, over all its element's atoms, and its marks are the means around their 10% and 90% points. Its count includes its share of the bonds, so a formally empty shell has one too.", "Energies are from the valence-band top, and states are counted down to −17 eV. A shell may have gaps between its marks, so its centre is a mean and needn't be a level. Weight in a distant band can pull a mark far out, and the centre too.", "The shares of the highest filled and the lowest empty state are means over any states that are degenerate with them. Those within 0.3 eV can differ, since a flatter band nearby can outweigh that state.", "The rest of the states lies in shells that aren't named, such as most elements' outer s, or in no orbital, as between the atoms. Most metals' empty p shells aren't projected on, so their neighbours' counts and shares take in part of that weight.", "These states are calculated without spin–orbit coupling, which would split Se 4p, Te 5p and W 5d, and could mix or swap the make-up of the band edges."], "caution": "The crystal's structure or ground state is in some doubt; see the notes after the results.", "structure": {"cell": {"a": 3.325, "c": 20.579}, "sites": [["W", "1a", 0, 0, 0], ["W", "1a", 0, 0, 0.3564], ["Mo", "1b", "1/3", "2/3", 0.664], ["Te", "1b", "1/3", "2/3", 0.0917], ["Te", "1b", "1/3", "2/3", 0.9082], ["Se", "1a", 0, 0, 0.5838], ["Se", "1a", 0, 0, 0.7443], ["S", "1b", "1/3", "2/3", 0.2829], ["S", "1b", "1/3", "2/3", 0.43]], "relaxed_in": "r²SCAN+rVV10", "starting_structure": "a calculated one from the Alexandria database"}, "values": {"filled_shells": {"W 5d": {"electrons_per_atom": 5.1, "centre_eV": -3.39, "lower_mark_eV": -8.4, "upper_mark_eV": -0.8}, "Mo 4d": {"electrons_per_atom": 5.2, "centre_eV": -3.36, "lower_mark_eV": -7.9, "upper_mark_eV": -1.3}, "Te 5s": {"electrons_per_atom": 1.8, "centre_eV": -11.44, "lower_mark_eV": -13.2, "upper_mark_eV": -5.7}, "Te 5p": {"electrons_per_atom": 4.1, "centre_eV": -3.44, "lower_mark_eV": -6.5, "upper_mark_eV": -0.7}, "Se 4p": {"electrons_per_atom": 4.2, "centre_eV": -3.89, "lower_mark_eV": -6.1, "upper_mark_eV": -1.8}, "S 3p": {"electrons_per_atom": 4.3, "centre_eV": -4.7, "lower_mark_eV": -7.0, "upper_mark_eV": -2.5}}, "shares_within_0.3_eV_of_the_valence_band_top_percent": {"Te 5p": 59, "W 5d": 34, "the rest": 6}, "shares_within_0.3_eV_of_the_conduction_band_bottom_percent": {"W 5d": 84, "S 3p": 6, "Te 5p": 1, "the rest": 9}, "shares_of_the_highest_filled_state_percent": {"Te 5p": 93, "W 5d": 4, "the rest": 3}, "shares_of_the_lowest_empty_state_percent": {"W 5d": 85, "S 3p": 4, "the rest": 10}}, "ground_state": {"method": "r²SCAN+rVV10", "program": "our DFT code", "energy_above_hull_meV_per_atom": 97, "magnetic_order": "none"}, "notes_on_the_results": {"notes": ["The remaining notes are on the crystal's structure and ground state.", "Another structure of this formula, one from the Materials Project in space group P3m1 too but with its atoms arranged differently, lies 10 meV per atom below the crystal.", "In r²SCAN+rVV10, a gap as narrow as this crystal's is often half the real one, or less.", "Spin–orbit coupling takes the ground state's density of states at the Fermi level from 0.00 to 0.04 per eV per atom."]}, "run_times": {"this_property": ["Our DFT code, r²SCAN+rVV10 single point with density of states (9 atoms, 432 k-points, 1,083-point k-mesh for the density of states): 57 s on 16 vCPUs (Intel Xeon)."]}}